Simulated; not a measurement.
{"formula": "Cs2PbS2", "space_group": "P2_1/c", "property": "effective masses", "method": {"name": "r²SCAN+rVV10 without spin–orbit coupling or phonons, as the bare bands' conductivity masses, averaged over each edge's carriers at 300 K", "program": "The DFT code and BoltzTraP2 26.3.1"}, "notes": ["A carrier's mass is the harmonic mean over directions.", "The distance to the next band is the least at one k-point, among the states within 0.1 eV of the edge.", "A density-of-states mass gives the effective density of states at 300 K, and can lie under the conductivity mass where a band isn't parabolic.", "Spin–orbit coupling on its heavy atoms can change the masses markedly.", "The remaining notes are on the crystal's structure and ground state.", "The gap in r²SCAN+rVV10 is typically 20 to 30% too narrow, by our tests.", "With spin–orbit coupling a gap in r²SCAN+rVV10 is usually too narrow, so it needn't be nearer the real one than the gap without."], "caution": "Some of these results are doubtful; see the notes after them.", "structure": {"cell": {"a": 10.095, "b": 8.684, "c": 8.986, "beta": 107.46}, "sites": [["Cs", "4e", 0.0566, 0.2137, 0.0326], ["Cs", "4e", 0.3162, 0.6459, 0.9748], ["Pb", "4e", 0.3563, 0.1274, 0.8843], ["S", "4e", 0.1391, 0.5454, 0.2526], ["S", "4e", 0.432, 0.4874, 0.6776]], "relaxed_in": "r²SCAN+rVV10", "starting_structure": "a calculated one from the Alexandria database"}, "values": {"electron_mass_mₑ": 1.1, "electron_masses_by_direction_mₑ": {"at 6° from [10−1]": 0.7, "along b": 1.3, "at 13° from [101]": 1.6}, "electron_density_of_states_mass_mₑ": 1.0, "effective_density_of_conduction_states_at_300_K_per_cm3": 2.6e+19, "conduction_bottom_at": "Γ", "distance_to_the_next_conduction_band_eV": 0.21, "hole_mass_mₑ": 3.2, "hole_masses_by_direction_mₑ": {"at 6° from c": 2.7, "along b": 3.0, "at 6° from the normal to the bc plane": 4.5}, "hole_density_of_states_mass_mₑ": 2.7, "effective_density_of_valence_states_at_300_K_per_cm3": 1.1e+20, "valence_top_at": "Γ", "distance_to_the_next_valence_band_eV": 0.13}, "ground_state": {"method": "r²SCAN+rVV10", "program": "dft", "energy_above_hull_meV_per_atom": 4, "magnetic_order": "none"}, "notes_on_the_results": {"notes": ["The remaining notes are on the crystal's structure and ground state.", "The crystal's relaxation moved far from the starting structure."], "on_the_method": {"known_error": "We have no test on bands as narrow as its holes', whose masses depend strongly on the functional, and whose real carriers often hop as small polarons."}}, "run_times": {"this_property": ["r²SCAN+rVV10 single point with band energies, 5 runs (20 atoms, 18 k-points): from 9 s (bands at 26 k-points) to 47 s (bands at 172 k-points) on 16 vCPUs, summing to 2.7 min.", "BoltzTraP2, band interpolation and Boltzmann transport (20 atoms, 5 bands, 435 irreducible k-points): 3 s on 4 vCPUs (Intel Xeon).", "Together these used 43 vCPU-minutes."]}}